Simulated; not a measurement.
{"formula": "SO2ClF", "space_group": "Pca2_1", "property": "electric field gradients and quadrupole couplings", "method": {"name": "r²SCAN+rVV10", "program": "dft", "known_error": "In our tests on 74 crystals, 83 quadrupole couplings of various elements lay typically 10% from the measured ones, and within 25% four times in five, though small ones can be far off."}, "notes": ["The gradients are for atoms at rest. Vzz is the tensor's principal value of largest size. A coupling is the size of eQVzz/h, for the isotope's tabulated quadrupole moment Q (Stone, IAEA, INDC(NDS)-0833, 2021). A site's number counts its element's sites in the structure's order.", "The remaining notes are on the crystal's structure and ground state.", "In a crystal of molecules, the gap in r²SCAN+rVV10 was typically 35 to 45% narrower than by G₀W₀ in our tests."], "values": {"sites": {"S1": {"Vzz_1e21_V_per_m2": -9.04, "asymmetry": 0.77, "isotope": "33S", "quadrupole_coupling_size_MHz": 15.2, "highest_NQR_line_MHz": 8.3}, "S2": {"Vzz_1e21_V_per_m2": -9.08, "asymmetry": 0.77, "isotope": "33S", "quadrupole_coupling_size_MHz": 15.2, "highest_NQR_line_MHz": 8.33}, "Cl1": {"Vzz_1e21_V_per_m2": 39.2, "asymmetry": 0.06, "Vzz_axis": "towards a neighbouring S", "isotope": "35Cl", "quadrupole_coupling_size_MHz": 77.5, "highest_NQR_line_MHz": 38.8}, "Cl2": {"Vzz_1e21_V_per_m2": 39.2, "asymmetry": 0.06, "Vzz_axis": "towards a neighbouring S", "isotope": "35Cl", "quadrupole_coupling_size_MHz": 77.5, "highest_NQR_line_MHz": 38.8}, "O1": {"Vzz_1e21_V_per_m2": 11.8, "asymmetry": 0.2, "isotope": "17O", "quadrupole_coupling_size_MHz": 7.3, "highest_NQR_line_MHz": 2.17}, "O2": {"Vzz_1e21_V_per_m2": 11.9, "asymmetry": 0.19, "isotope": "17O", "quadrupole_coupling_size_MHz": 7.38, "highest_NQR_line_MHz": 2.2}, "O3": {"Vzz_1e21_V_per_m2": 11.9, "asymmetry": 0.17, "isotope": "17O", "quadrupole_coupling_size_MHz": 7.37, "highest_NQR_line_MHz": 2.2}, "O4": {"Vzz_1e21_V_per_m2": 11.8, "asymmetry": 0.18, "isotope": "17O", "quadrupole_coupling_size_MHz": 7.3, "highest_NQR_line_MHz": 2.18}, "F1": {"Vzz_1e21_V_per_m2": 24.8, "asymmetry": 0.1}, "F2": {"Vzz_1e21_V_per_m2": 24.8, "asymmetry": 0.1}}}, "structure": {"cell": {"a": 10.75, "b": 7.426, "c": 8.781}, "sites": [["S", "4a", 0.0533, 0.0042, 0], ["S", "4a", 0.198, 0.4829, 0.0828], ["Cl", "4a", 0.0747, 0.5114, 0.2494], ["Cl", "4a", 0.1834, 0.9885, 0.84], ["O", "4a", 0.007, 0.8264, 0.4929], ["O", "4a", 0.1003, 0.9321, 0.1381], ["O", "4a", 0.144, 0.5407, 0.9437], ["O", "4a", 0.24, 0.3155, 0.5981], ["F", "4a", 0.0391, 0.1373, 0.4348], ["F", "4a", 0.2079, 0.6315, 0.6304]], "relaxed_in": "r²SCAN+rVV10", "starting_structure": "a calculated one from the Materials Project"}, "ground_state": {"method": "r²SCAN+rVV10", "program": "dft", "energy_above_hull_meV_per_atom": 0, "magnetic_order": "none"}, "notes_on_the_results": {"notes": ["By Löwdin's projections, Cl1's p orbital along the axis of Vzz holds 1.28 electrons, and the two across it 1.93 each on average; Cl2's p orbital along the axis of Vzz holds 1.28 electrons, and the two across it 1.93 each on average. These counts move charge from anions to cations, so they compare only between sites with like neighbours, and to about 0.03 electron. In our tests such counts followed large changes of a gradient, but not always those of about 10%."]}, "run_times": {"this_property": ["r²SCAN+rVV10 single point with electric field gradients (40 atoms, 72 k-points): 41 s on 16 vCPUs (Intel Xeon).", "r²SCAN+rVV10 single point (40 atoms, 72 k-points): 43 s on 16 vCPUs (Intel Xeon).", "Together these used 22 vCPU-minutes."]}}